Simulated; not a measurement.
{"formula": "Sn(CH3)2(SCN)2", "space_group": "Pmmn", "property": "electric field gradients and quadrupole couplings", "method": {"name": "r²SCAN+rVV10", "program": "dft", "known_error": "In our tests on 74 crystals, 83 quadrupole couplings of various elements lay typically 10% from the measured ones, and within 25% four times in five, though small ones can be far off."}, "notes": ["The gradients are for atoms at rest. Vzz is the tensor's principal value of largest size. A coupling is the size of eQVzz/h, for the isotope's tabulated quadrupole moment Q (Stone, IAEA, INDC(NDS)-0833, 2021). A site's number counts its element's sites in the structure's order.", "Spin–orbit coupling is left out, which can move the gradients at and beside Sn. In our tests it moved some heavy elements' by next to nothing, and Bi's in Bi₂Se₃ by over half.", "Our tests had no ²H, and no ¹⁴N in a molecule. Where water or a CH₃, NH₃ or NH₄ group turns, a measured coupling is an average, and can be far smaller.", "The remaining notes are on the crystal's structure and ground state.", "In a crystal of molecules, the gap in r²SCAN+rVV10 was typically 35 to 45% narrower than by G₀W₀ in our tests."], "structure": {"origin_choice": 2, "cell": {"a": 7.629, "b": 9.46, "c": 5.599}, "sites": [["Sn", "2a", 0.25, 0.25, 0.0573], ["C", "4e", 0.25, 0.0416, 0.5919], ["C", "4f", 0.5153, 0.25, 0.1633], ["N", "4e", 0.25, 0.0951, 0.7819], ["H", "4f", 0.5247, 0.25, 0.3573], ["H", "8g", 0.0751, 0.6549, 0.9097], ["S", "4e", 0.25, 0.535, 0.3363]], "relaxed_in": "r²SCAN+rVV10", "starting_structure": "a measured one from the Crystallography Open Database"}, "values": {"sites": {"Sn": {"Vzz_1e21_V_per_m2": -49.4, "asymmetry": 0.36}, "C1": {"Vzz_1e21_V_per_m2": -3.52, "asymmetry": 0.06}, "C2": {"Vzz_1e21_V_per_m2": 1.41, "asymmetry": 0.02}, "N": {"Vzz_1e21_V_per_m2": 0.97, "asymmetry": 0.41, "Vzz_axis": "at 73° to its shortest bond (to C)", "isotope": "14N", "quadrupole_coupling_size_MHz": 0.477, "highest_NQR_line_MHz": 0.406}, "H1": {"Vzz_1e21_V_per_m2": 2.85, "asymmetry": 0.0, "isotope": "2H", "quadrupole_coupling_size_MHz": 0.197, "highest_NQR_line_MHz": 0.148}, "H2": {"Vzz_1e21_V_per_m2": 2.87, "asymmetry": 0.01, "isotope": "2H", "quadrupole_coupling_size_MHz": 0.199, "highest_NQR_line_MHz": 0.149}, "S": {"Vzz_1e21_V_per_m2": 19.5, "asymmetry": 0.23, "isotope": "33S", "quadrupole_coupling_size_MHz": 32.8, "highest_NQR_line_MHz": 16.5}}}, "ground_state": {"method": "r²SCAN+rVV10", "program": "dft", "energy_above_hull_meV_per_atom": 285, "magnetic_order": "none"}, "notes_on_the_results": {"notes": ["By Löwdin's projections, N's p orbital along the axis of Vzz holds 1.31 electrons, and the two across it 1.35 each on average. These counts move charge from anions to cations, so they compare only between sites with like neighbours, and to about 0.03 electron. In our tests an imbalance of under 0.2 electron followed the gradient poorly."]}, "run_times": {"this_property": ["r²SCAN+rVV10 single point with electric field gradients (30 atoms, 90 k-points): 11 s on 16 vCPUs (Intel Xeon).", "r²SCAN+rVV10 single point (30 atoms, 90 k-points): 15 s on 16 vCPUs (Intel Xeon).", "Together these used 6.9 vCPU-minutes."]}}